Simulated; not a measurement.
{"series": "Exchange of hydroxide, oxide or water for L, with a charge of 0, to give Sb(III) with 1 × L, at a net charge of −1", "what_changes": "the ligand L", "about": "These values are gathered from the members' own records, and the series may have further members that aren't given here. A pair of members is compared in the methods that have both. The methods disagree on it if two put it in opposite orders, each by more than any stated margin, and it's otherwise too close to tell if one is within that margin. Signs are counted likewise. A percentage is null where the mean size is within the margin. Agreement between methods doesn't show that they're right.", "quantities": [{"quantity": "log₁₀ K of exchange, with 12 outer waters", "methods_and_checks": ["Single points in def2-TZVPD and SMD water, with any CCSD(T) in a local approximation (DLPNO) and near its basis limit, on B3LYP-D4's structures and vibrations of the lowest forms that a learned potential proposed, at 25 °C. Any CCSD(T) has ωB97M-V's outer waters. All methods share their arrangements, which scatter by about 6 kJ/mol a solute, so small differences between members may be chance. We found too few measured constants of this sort to check it. As a rough guide, this is the check of our binding constants. Against 553 binding constants that were measured, or follow from measured constants, ωB97M-V's values with 12 outer waters were 2.5 powers of ten off on average (50% of their mean size), with a mean error of +1.8."], "members": [{"member": "L-tartrate, as C₄H₆O₆", "note": "[Sb(OH)₄]⁻ + C₄H₆O₆ ⇌ [Sb(C₄H₃O₆)(OH)(H₂O)]⁻ + 2 H₂O.", "ωB97M-V": 15.3, "PBE0-D3(BJ)": 14.8, "r²SCAN-D4": 13.2}, {"member": "acetate, as C₂H₄O₂", "note": "[Sb(OH)₄]⁻ + C₂H₄O₂ ⇌ [Sb(C₂H₃O₂)(OH)₃]⁻ + H₂O.", "ωB97M-V": 7.7, "PBE0-D3(BJ)": 6.0, "r²SCAN-D4": 6.2, "CCSD(T)": 8.4}, {"member": "catecholate, as C₆H₆O₂", "note": "[Sb(OH)₄]⁻ + C₆H₆O₂ ⇌ [Sb(C₆H₄O₂)(OH)₂]⁻ + 2 H₂O.", "ωB97M-V": 8.8, "PBE0-D3(BJ)": 9.9, "r²SCAN-D4": 8.9, "CCSD(T)": 10.0}, {"member": "citrate, as C₆H₈O₇", "note": "[Sb(OH)₄]⁻ + C₆H₈O₇ ⇌ [Sb(C₆H₄O₇)(H₂O)₂]⁻ + 2 H₂O.", "ωB97M-V": 12.3, "PBE0-D3(BJ)": 13.2, "r²SCAN-D4": 11.0}, {"member": "fluoride, as HF", "note": "[Sb(OH)₄]⁻ + HF ⇌ [SbF(OH)₃]⁻ + H₂O.", "ωB97M-V": 9.6, "PBE0-D3(BJ)": 8.3, "r²SCAN-D4": 7.6, "CCSD(T)": 8.7}, {"member": "glycinate, as C₂H₅NO₂", "note": "[Sb(OH)₄]⁻ + C₂H₅NO₂ ⇌ [Sb(C₂H₄NO₂)(OH)₃]⁻ + H₂O.", "ωB97M-V": 1.3, "PBE0-D3(BJ)": 0.9, "r²SCAN-D4": -0.4, "CCSD(T)": 1.9}, {"member": "malonate, as C₃H₄O₄", "note": "[Sb(OH)₄]⁻ + C₃H₄O₄ ⇌ [Sb(C₃H₂O₄)(OH)₂(H₂O)]⁻ + H₂O.", "ωB97M-V": 9.6, "PBE0-D3(BJ)": 8.1, "r²SCAN-D4": 6.5, "CCSD(T)": 9.4}, {"member": "oxalate, as C₂H₂O₄", "note": "[Sb(OH)₄]⁻ + C₂H₂O₄ ⇌ [Sb(C₂O₄)(OH)₂]⁻ + 2 H₂O.", "ωB97M-V": 16.2, "PBE0-D3(BJ)": 15.6, "r²SCAN-D4": 14.5, "CCSD(T)": 16.5}, {"member": "phosphate, as H₃PO₄", "note": "[Sb(OH)₄]⁻ + H₃PO₄ ⇌ [Sb(HPO₄)(OH)₂(H₂O)]⁻ + H₂O.", "ωB97M-V": 11.7, "PBE0-D3(BJ)": 9.1, "r²SCAN-D4": 8.2, "CCSD(T)": 12.6}, {"member": "silicate, as H₄SiO₄", "note": "[Sb(OH)₄]⁻ + H₄SiO₄ ⇌ [Sb(H₂SiO₄)(OH)₂(H₂O)]⁻ + H₂O.", "ωB97M-V": 4.1, "PBE0-D3(BJ)": 4.3, "r²SCAN-D4": 3.0, "CCSD(T)": 4.3}], "agreement": {"margin": 0.5, "all methods": {"on_each_member's_sign": {"agree": 9, "disagree": 0, "too_close_to_tell": 1}, "on_each_pair's_order": {"agree": 39, "disagree": 4, "too_close_to_tell": 2}}, "PBE0-D3(BJ) against ωB97M-V": {"on_each_member's_sign": {"agree": 10, "disagree": 0}, "on_each_pair's_order": {"agree": 41, "disagree": 3, "too_close_to_tell": 1}, "mean_difference": -0.64, "mean_absolute_difference_as_percent_of_the_mean_size": 11.2, "mean_absolute_difference_in_changes_between_members_as_percent_of_their_mean_size": 25.7}, "r²SCAN-D4 against ωB97M-V": {"on_each_member's_sign": {"agree": 9, "disagree": 0, "too_close_to_tell": 1}, "on_each_pair's_order": {"agree": 40, "disagree": 3, "too_close_to_tell": 2}, "mean_difference": -1.79, "mean_absolute_difference_as_percent_of_the_mean_size": 18.7, "mean_absolute_difference_in_changes_between_members_as_percent_of_their_mean_size": 21.3}, "CCSD(T) against ωB97M-V": {"on_each_member's_sign": {"agree": 8, "disagree": 0}, "on_each_pair's_order": {"agree": 24, "disagree": 2, "too_close_to_tell": 2}, "mean_difference": 0.35, "mean_absolute_difference_as_percent_of_the_mean_size": 7.2, "mean_absolute_difference_in_changes_between_members_as_percent_of_their_mean_size": 14.8}}}, {"quantity": "log₁₀ K of exchange, with no outer waters", "methods_and_checks": ["Single points in def2-TZVPD and SMD water, with any CCSD(T) in a local approximation (DLPNO) and near its basis limit, on B3LYP-D4's structures and vibrations of the lowest forms that a learned potential proposed, at 25 °C. Each species' form was chosen by ωB97M-V, allowing for outer waters, and so needn't be its lowest without them, or in another method. We found too few measured constants of this sort to check it. As a rough guide, this is the check of our binding constants. Against 553 binding constants that were measured, or follow from measured constants, ωB97M-V's values with no outer waters were 9.3 powers of ten off on average (185% of their mean size), with a mean error of +9.3."], "members": [{"member": "L-tartrate, as C₄H₆O₆", "note": "[Sb(OH)₄]⁻ + C₄H₆O₆ ⇌ [Sb(C₄H₃O₆)(OH)]⁻ + 3 H₂O.", "ωB97M-V": 16.0, "PBE0-D3(BJ)": 16.5, "r²SCAN-D4": 14.9, "LC-ωPBE-D3(BJ)": 17.3, "CCSD(T)": 17.6}, {"member": "acetate, as C₂H₄O₂", "note": "[Sb(OH)₄]⁻ + C₂H₄O₂ ⇌ [Sb(C₂H₃O₂)(OH)₃]⁻ + H₂O.", "ωB97M-V": 7.6, "PBE0-D3(BJ)": 8.2, "r²SCAN-D4": 7.8, "LC-ωPBE-D3(BJ)": 8.0, "CCSD(T)": 8.4}, {"member": "catecholate, as C₆H₆O₂", "note": "[Sb(OH)₄]⁻ + C₆H₆O₂ ⇌ [Sb(C₆H₄O₂)(OH)₂]⁻ + 2 H₂O.", "ωB97M-V": 9.6, "PBE0-D3(BJ)": 10.4, "r²SCAN-D4": 10.2, "LC-ωPBE-D3(BJ)": 10.3, "CCSD(T)": 10.9}, {"member": "citrate, as C₆H₈O₇", "note": "[Sb(OH)₄]⁻ + C₆H₈O₇ ⇌ [Sb(C₆H₄O₇)(H₂O)₂]⁻ + 2 H₂O.", "ωB97M-V": 14.7, "PBE0-D3(BJ)": 15.4, "r²SCAN-D4": 14.2, "LC-ωPBE-D3(BJ)": 15.8}, {"member": "fluoride, as HF", "note": "[Sb(OH)₄]⁻ + HF ⇌ [SbF(OH)₃]⁻ + H₂O.", "ωB97M-V": 12.1, "PBE0-D3(BJ)": 11.7, "r²SCAN-D4": 12.0, "LC-ωPBE-D3(BJ)": 12.7, "CCSD(T)": 11.1}, {"member": "glycinate, as C₂H₅NO₂", "note": "[Sb(OH)₄]⁻ + C₂H₅NO₂ ⇌ [Sb(C₂H₄NO₂)(OH)₃]⁻ + H₂O.", "ωB97M-V": 4.1, "PBE0-D3(BJ)": 4.8, "r²SCAN-D4": 3.7, "LC-ωPBE-D3(BJ)": 4.4, "CCSD(T)": 4.6}, {"member": "malonate, as C₃H₄O₄", "note": "[Sb(OH)₄]⁻ + C₃H₄O₄ ⇌ [Sb(C₃H₂O₄)(OH)₂(H₂O)]⁻ + H₂O.", "ωB97M-V": 10.5, "PBE0-D3(BJ)": 11.1, "r²SCAN-D4": 10.7, "LC-ωPBE-D3(BJ)": 10.7, "CCSD(T)": 10.3}, {"member": "oxalate, as C₂H₂O₄", "note": "[Sb(OH)₄]⁻ + C₂H₂O₄ ⇌ [Sb(C₂O₄)(OH)₂]⁻ + 2 H₂O.", "ωB97M-V": 19.6, "PBE0-D3(BJ)": 19.8, "r²SCAN-D4": 18.8, "LC-ωPBE-D3(BJ)": 20.4, "CCSD(T)": 19.9}, {"member": "phosphate, as H₃PO₄", "note": "[Sb(OH)₄]⁻ + H₃PO₄ ⇌ [Sb(HPO₄)(OH)₂(H₂O)]⁻ + H₂O.", "ωB97M-V": 14.6, "PBE0-D3(BJ)": 15.0, "r²SCAN-D4": 14.0, "LC-ωPBE-D3(BJ)": 15.4, "CCSD(T)": 15.5}, {"member": "silicate, as H₄SiO₄", "note": "[Sb(OH)₄]⁻ + H₄SiO₄ ⇌ [Sb(H₂SiO₄)(OH)₂(H₂O)]⁻ + H₂O.", "ωB97M-V": 2.9, "PBE0-D3(BJ)": 3.4, "r²SCAN-D4": 3.0, "LC-ωPBE-D3(BJ)": 3.4, "CCSD(T)": 3.1}], "agreement": {"margin": 0.5, "all methods": {"on_each_member's_sign": {"agree": 10, "disagree": 0}, "on_each_pair's_order": {"agree": 42, "disagree": 1, "too_close_to_tell": 2}}, "PBE0-D3(BJ) against ωB97M-V": {"on_each_member's_sign": {"agree": 10, "disagree": 0}, "on_each_pair's_order": {"agree": 44, "disagree": 0, "too_close_to_tell": 1}, "mean_difference": 0.46, "mean_absolute_difference_as_percent_of_the_mean_size": 4.8, "mean_absolute_difference_in_changes_between_members_as_percent_of_their_mean_size": 5.7}, "r²SCAN-D4 against ωB97M-V": {"on_each_member's_sign": {"agree": 10, "disagree": 0}, "on_each_pair's_order": {"agree": 43, "disagree": 0, "too_close_to_tell": 2}, "mean_difference": -0.24, "mean_absolute_difference_as_percent_of_the_mean_size": 4.1, "mean_absolute_difference_in_changes_between_members_as_percent_of_their_mean_size": 9.9}, "LC-ωPBE-D3(BJ) against ωB97M-V": {"on_each_member's_sign": {"agree": 10, "disagree": 0}, "on_each_pair's_order": {"agree": 43, "disagree": 0, "too_close_to_tell": 2}, "mean_difference": 0.67, "mean_absolute_difference_as_percent_of_the_mean_size": 6.0, "mean_absolute_difference_in_changes_between_members_as_percent_of_their_mean_size": 6.5}, "CCSD(T) against ωB97M-V": {"on_each_member's_sign": {"agree": 9, "disagree": 0}, "on_each_pair's_order": {"agree": 34, "disagree": 1, "too_close_to_tell": 1}, "mean_difference": 0.489, "mean_absolute_difference_as_percent_of_the_mean_size": 7.0, "mean_absolute_difference_in_changes_between_members_as_percent_of_their_mean_size": 14.1}}}, {"quantity": "the product's shortest bond from the centre to that ligand, in Å", "methods_and_checks": ["B3LYP-D4 in C-PCM water, with no outer waters. Each species' form was chosen by ωB97M-V, allowing for outer waters, and so needn't be its lowest without them, or in another method."], "members": [{"member": "L-tartrate, as C₄H₆O₆", "note": "In [Sb(C₄H₃O₆)(OH)]⁻.", "B3LYP-D4": 2.019}, {"member": "acetate, as C₂H₄O₂", "note": "In [Sb(C₂H₃O₂)(OH)₃]⁻.", "B3LYP-D4": 2.551}, {"member": "catecholate, as C₆H₆O₂", "note": "In [Sb(C₆H₄O₂)(OH)₂]⁻.", "B3LYP-D4": 2.083}, {"member": "citrate, as C₆H₈O₇", "note": "In [Sb(C₆H₄O₇)(H₂O)₂]⁻.", "B3LYP-D4": 2.003}, {"member": "fluoride, as HF", "note": "In [SbF(OH)₃]⁻.", "B3LYP-D4": 2.207}, {"member": "glycinate, as C₂H₅NO₂", "note": "In [Sb(C₂H₄NO₂)(OH)₃]⁻.", "B3LYP-D4": 2.541}, {"member": "malonate, as C₃H₄O₄", "note": "In [Sb(C₃H₂O₄)(OH)₂(H₂O)]⁻.", "B3LYP-D4": 2.12}, {"member": "oxalate, as C₂H₂O₄", "note": "In [Sb(C₂O₄)(OH)₂]⁻.", "B3LYP-D4": 2.138}, {"member": "phosphate, as H₃PO₄", "note": "In [Sb(HPO₄)(OH)₂(H₂O)]⁻.", "B3LYP-D4": 2.096}, {"member": "silicate, as H₄SiO₄", "note": "In [Sb(H₂SiO₄)(OH)₂(H₂O)]⁻.", "B3LYP-D4": 2.001}]}]}